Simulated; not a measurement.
{"series": "On bare α-Al₂O₃(0001), one Al atom takes one hfac after another", "what_changes": "their number", "about": "These values are gathered from the members' own records, and the series may have further members that aren't given here. A pair of members is compared in the methods that have both. The methods disagree on it if two put it in opposite orders, each by more than any stated margin, and it's otherwise too close to tell if one is within that margin. Signs are counted likewise. A percentage is null where the mean size is within the margin. Agreement between methods doesn't show that they're right.", "quantities": [{"quantity": "the energy to take up the last ligand from its acid, in eV", "methods_and_checks": ["A model of a step in thermal atomic layer etching. Materials and reagents are varied systematically, so this pair needn't be a known or workable etch. Each value is the energy of its equation's right side less the left, so a large positive one is a very unfavourable step. What isn't in square brackets is a gas. Each gas is the one written molecule, though some would condense or form dimers, as those of Al and Ga do strongly. Plane-wave PAW DFT, with no zero-point terms. Learned potentials proposed the structures, r²SCAN+rVV10 converged them, and any other method is a single point on those. RPBE has no dispersion term, so can put a state that dispersion binds, as it does a large adsorbed molecule, far too high. This sort missed our check against whether acetylacetone etches oxide powders continuously, a little or not at all, which tests only an order. Over 9 cases, the energy of an atom's whole removal from one flat face in r²SCAN+rVV10 put 7 of 20 like pairs (35%) in the measured order, where the mark was 75% and chance gives 50%. So these energies alone don't tell which oxides an acid etches. No other acid was tested. Split afterwards, 4 of 6 pairs of one valence were right, but only 3 of the other 14. The likely reason is that these energies lack the entropy of the gas that is used up, and so favour a metal that takes more ligands. With two or more ligands on the atom, one search alone can miss a far lower form. "], "members": [{"member": "1", "note": "[surface] + Hhfac → [Al with 1 hfac, 1 H]. hfac is hexafluoroacetylacetonate. By a learned potential, the surface with 1 hfac on its Al atom and 1 H on its O atoms is metastable by about 0.2 eV.", "r²SCAN+rVV10": -3.11, "HSE06-D3(BJ)": -3.02, "rev-vdW-DF2": -2.71, "RPBE": -1.6, "ωB97M-V": -3.04}, {"member": "2", "note": "[Al with 1 hfac, 1 H] + Hhfac → [Al with 2 hfac, 2 H]. hfac is hexafluoroacetylacetonate. By a learned potential, the surface with 1 hfac on its Al atom and 1 H on its O atoms is metastable by about 0.2 eV. Its own record lists a doubt.", "r²SCAN+rVV10": -2.76, "HSE06-D3(BJ)": -2.34, "rev-vdW-DF2": -2.34, "RPBE": -0.9, "ωB97M-V": -2.64}, {"member": "3", "note": "[Al with 2 hfac, 2 H] + Hhfac → [Al with 3 hfac, 3 H]. With 3 hfac, the Al atom has moved 3.0 Å from its site. hfac is hexafluoroacetylacetonate. Its own record lists a doubt.", "r²SCAN+rVV10": -2.53, "HSE06-D3(BJ)": -2.26, "rev-vdW-DF2": -2.22, "RPBE": -0.47, "ωB97M-V": -2.61}], "agreement": {"margin": 0.03, "all methods but RPBE": {"on_each_member's_sign": {"agree": 3, "disagree": 0}, "on_each_pair's_order": {"agree": 2, "disagree": 0, "too_close_to_tell": 1}}, "all methods": {"on_each_member's_sign": {"agree": 3, "disagree": 0}, "on_each_pair's_order": {"agree": 2, "disagree": 0, "too_close_to_tell": 1}}, "HSE06-D3(BJ) against r²SCAN+rVV10": {"on_each_member's_sign": {"agree": 3, "disagree": 0}, "on_each_pair's_order": {"agree": 3, "disagree": 0}, "mean_difference": 0.26, "mean_absolute_difference_as_percent_of_the_mean_size": 9.3, "mean_absolute_difference_in_changes_between_members_as_percent_of_their_mean_size": 56.9}, "rev-vdW-DF2 against r²SCAN+rVV10": {"on_each_member's_sign": {"agree": 3, "disagree": 0}, "on_each_pair's_order": {"agree": 3, "disagree": 0}, "mean_difference": 0.377, "mean_absolute_difference_as_percent_of_the_mean_size": 13.5, "mean_absolute_difference_in_changes_between_members_as_percent_of_their_mean_size": 19.0}, "ωB97M-V against r²SCAN+rVV10": {"on_each_member's_sign": {"agree": 3, "disagree": 0}, "on_each_pair's_order": {"agree": 2, "disagree": 0, "too_close_to_tell": 1}, "mean_difference": 0.0367, "mean_absolute_difference_as_percent_of_the_mean_size": 3.2, "mean_absolute_difference_in_changes_between_members_as_percent_of_their_mean_size": 34.5}, "RPBE against r²SCAN+rVV10": {"on_each_member's_sign": {"agree": 3, "disagree": 0}, "on_each_pair's_order": {"agree": 3, "disagree": 0}, "mean_difference": 1.81, "mean_absolute_difference_as_percent_of_the_mean_size": 64.6, "mean_absolute_difference_in_changes_between_members_as_percent_of_their_mean_size": 94.8}}}]}